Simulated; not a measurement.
{"formula": "LiBa3RuIrO9", "space_group": "P6_3mc", "property": "relaxed structure and formation energy", "method": {"name": "r²SCAN", "program": "dft", "known_error": "On oxides and halides in our tests, it missed measured formation enthalpies by 0.07 eV per atom and volumes by 1% on average. Its competing phases and elements may have used any of our builds. Put on one zero, their energies agreed within 0.13 meV per atom in nine of ten, but about one magnetic run in fifty ended in another state."}, "notes": ["A learned potential took the relaxation's first steps, and DFT finished it. No distortion of lower symmetry was looked for, except any that an order of spins or orbitals brings, so the crystal may be unstable against one.", "The values with spin–orbit coupling rest on a further run, with no atom moved and the spins started along c. All the others leave it out.", "The hull is built from a list of measured and predicted phases of these elements, in the same method. Most of those were relaxed by a learned potential and then loosely by DFT, which in a few left the potential's cell as it was.", "In our tests the cohesive energies of 22 transition metals missed by 0.4 eV per atom on average, and a compound carries its elements' errors in proportion.", "A label such as Ba1 counts that element's sites, in the structure's order.", "Our list of phases has no other structure of this formula, so none was compared.", "The relaxed crystal is itself among the listed phases, one from the Materials Project.", "The magnetic orders were compared without spin–orbit coupling, which is strong on Ru and Ir, and can change which is lowest.", "r²SCAN can choose the wrong magnetic order, or give one to a crystal that really has none."], "caution": "Some of these results are doubtful; see the notes after them.", "values": {"formation_energy_eV_per_atom": -2.101, "energy_above_hull_meV_per_atom": 0, "cohesive_energy_eV_per_atom": 5.21, "band_gap_eV": 0.62, "gap_is_direct": true, "least_direct_gap_eV": 0.62, "density_g_per_cm3": 6.87, "volume_Å3_per_atom": 13.79, "magnetic_order": "ferrimagnetic", "kind_of_order_is_decided_in_this_method": true, "net_moment_μB_per_formula_unit": 0.0, "formation_energy_with_spin_orbit_eV_per_atom": -2.106, "band_gap_with_spin_orbit_eV": 0.58, "dimensions_of_bonding": 3, "is_polar": true, "nearest_neighbours_Å": {"Ru–O": 1.86, "Ir–O": 1.88, "Li–O": 2.1, "Ba–O": 2.9}, "neighbours": {"Li": "6 O (3 at 2.10 and 3 at 2.14 Å) [LiO₆ octahedron]", "Ba1, Ba2 and Ba3": "12 O at 2.90 to 2.97 Å", "Ru": "6 O (3 at 1.86 and 3 at 2.08 Å) [RuO₆ octahedron, uneven bonds, angles 78 to 96°]", "Ir": "6 O (3 at 1.88 and 3 at 2.01 Å) [IrO₆ octahedron, angles 81 to 95°]", "O1": "1 Ir at 1.88 Å, 1 Li at 2.14 Å and 4 Ba (2 at 2.90, 1 at 2.93 and 1 at 2.95 Å)", "O2": "1 Ru at 1.86 Å, 1 Li at 2.10 Å and 4 Ba (2 at 2.90, 1 at 2.91 and 1 at 2.92 Å)", "O3": "1 Ir at 2.01 Å, 1 Ru at 2.08 Å (Ir–O–Ru 85°) and 4 Ba (2 at 2.90, 1 at 2.95 and 1 at 2.97 Å)"}, "shortest_distances_of_other_pairs_Å": {"Ru–Ir": 2.77, "Ba–Ru": 3.39, "Ba–Ir": 3.45, "Li–Ba": 3.5, "Li–Ru": 3.96}, "lowest_mixture_of_other_formulas": [{"formula": "LiBa3Ir2O9", "space_group": "P6_3/mmc", "share_of_atoms": 0.5, "formation_energy_eV_per_atom": -2.003, "structure_is_from": "the Materials Project"}, {"formula": "LiBa3Ru2O9", "space_group": "Cmcm", "share_of_atoms": 0.5, "formation_energy_eV_per_atom": -2.154, "structure_is_from": "the Materials Project"}], "energy_above_that_mixture_meV_per_atom": -23}, "structure": {"cell": {"a": 5.793, "c": 14.239}, "sites": [["Li", "2a", 0, 0, 0], ["Ba", "2a", 0, 0, 0.2539], ["Ba", "2b", "1/3", "2/3", 0.0889], ["Ba", "2b", "1/3", "2/3", 0.4143], ["Ru", "2b", "1/3", "2/3", 0.8509], ["Ir", "2b", "1/3", "2/3", 0.6565], ["O", "6c", 0.1744, 0.8256, 0.5867], ["O", "6c", 0.1738, 0.8262, 0.9175], ["O", "6c", 0.4831, 0.5169, 0.7504]], "relaxed_in": "r²SCAN", "before_relaxation": {"source": "a calculated one from the Materials Project", "space_group": "P6_3mc", "cell": {"a": 5.884, "c": 14.213}, "sites": [["Li", "2a", 0, 0, 0], ["Ba", "2a", 0, 0, 0.2479], ["Ba", "2b", "1/3", "2/3", 0.0858], ["Ba", "2b", "1/3", "2/3", 0.4144], ["Ru", "2b", "1/3", "2/3", 0.841], ["Ir", "2b", "1/3", "2/3", 0.6598], ["O", "6c", 0.1763, 0.8237, 0.5842], ["O", "6c", 0.1762, 0.8238, 0.9123], ["O", "6c", 0.4912, 0.5088, 0.7476]]}}, "notes_on_the_results": {"notes": ["Through its 6 O, Li shares faces with 8 Ba, and corners with 3 Ru and 3 Ir. Through its 12 O, Ba1 shares faces with 2 Li, 6 Ba, 3 Ru and 3 Ir, and corners with 12 Ba. Through its 12 O, Ba2 shares faces with 3 Li, 7 Ba, 1 Ru and 3 Ir, and corners with 9 Ba and 3 Ru. Through its 12 O, Ba3 shares faces with 3 Li, 7 Ba, 3 Ru and 1 Ir, and corners with 9 Ba and 3 Ir. Through its 6 O, Ru shares faces with 7 Ba and 1 Ir, and corners with 3 Li and 3 Ba. Through its 6 O, Ir shares faces with 7 Ba and 1 Ru, and corners with 3 Li and 3 Ba.", "The formation energy is relative to bcc Li, bcc Ba, hcp Ru, fcc Ir and O₂ molecules.", "The band gap is direct, at M. Both edges of the gap belong to the spin of the positive moments.", "Without a U, the gap in r²SCAN of a compound with moments on an open d shell can be several times too narrow."]}, "run_times": {"relaxation_and_ground_state": ["The learned potential PET-MAD, first guess at the structure, which DFT may not use (30 atoms): 15 s on 4 vCPUs (Intel Xeon).", "r²SCAN single point, 9 runs (30 atoms): from 22 s (50 k-points, light settings) to 6.1 min (192 k-points, spin-polarised) on 4 vCPUs, summing to 13 min.", "r²SCAN single point, 4 runs (spin-polarised, light settings): from 14 s (30 atoms, 50 k-points) to 45 s (60 atoms, 36 k-points) on 16 vCPUs, summing to 2.0 min.", "r²SCAN single point, 2 runs (60 atoms, 36 k-points, spin-polarised, light settings): 5 s each on one H100 GPU.", "r²SCAN relaxation (30 atoms, 147 k-points, spin-polarised, 8 steps): 7 s on one H100 GPU.", "r²SCAN relaxation (30 atoms, 50 k-points, spin-polarised, 6 steps): 99 s on 4 vCPUs (Intel Xeon 6975P-C).", "r²SCAN relaxation (60 atoms, 30 k-points, spin-polarised, 6 steps): 58 s on 16 vCPUs (AMD EPYC).", "r²SCAN single point with band energies, 4 runs (30 atoms, spin-polarised): from 30 s (50 k-points, bands at 8 k-points) to 67 s (147 k-points, bands at 19 k-points) on 16 vCPUs (Intel Xeon), summing to 3.1 min.", "r²SCAN+SOC single point with band energies (30 atoms, 50 k-points, bands at 8 k-points): 69 s on 16 vCPUs (Intel Xeon).", "Together these used 2.9 vCPU-hours and 17 s of an H100."]}}